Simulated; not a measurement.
{"formula": "Ag2MgSiSe4", "space_group": "I-42m", "property": "second-order optical susceptibility", "method": {"name": "r²SCAN perturbation theory to third order, for the electrons at low frequency with the ions held, on the structure from r²SCAN+rVV10", "program": "The DFT code, with our own scripts for the figures over directions", "known_error": "In our tests on CdTe, ZnGeP₂, GaAs and ZnO, whose gaps in r²SCAN are under 1.5 eV, the largest entries were 1.2, 1.2, 1.35 and 3.2 times those measured with infrared light (ZnO's by Zu et al., arXiv:2304.14532), and a smaller entry was far rougher."}, "notes": ["The response has local fields but no excitons, and keeps r²SCAN's own gap, which is about 1.3 eV on its k-mesh, though a mesh can miss the band edges.", "d is half of χ⁽²⁾, in Voigt's notation with x, y and z along a, b and c. Symmetry, and Kleinman's at low frequency, gives the entries that aren't listed, and all change sign in the inverted crystal.", "A powder's d is Kurtz and Perry's root mean square over orientations, which ignores phase matching. The largest d is a size, without its sign.", "A direction in square brackets is a lattice vector's.", "The remaining notes are on the crystal's structure and ground state.", "r²SCAN+rVV10 puts Cu's and Ag's filled d levels too high, so such a compound's gap is typically 0.6 to 1.1 eV too narrow, and can close."], "structure": {"cell": {"a": 5.743, "c": 12.034}, "sites": [["Ag", "4d", 0, 0.5, 0.25], ["Mg", "2a", 0, 0, 0], ["Si", "2b", 0, 0, 0.5], ["Se", "8i", 0.2267, 0.2267, 0.3874]], "relaxed_in": "r²SCAN+rVV10", "starting_structure": "a calculated one, made by putting other elements into a structure from the Materials Project or the Crystallography Open Database and relaxing it with the learned potential PET-OMat"}, "values": {"powder_d_pm_per_V": 8.3, "largest_d_with_pump_and_harmonic_polarised_alike_pm_per_V": 11.3, "light_polarised_for_that_d": "along [221]", "d_pm_per_V": {"d14": -9.82}, "refractive_indices_for_light_polarised": {"across c": 2.454, "along c": 2.595}, "miller_ratio_pm_per_V": 0.057}, "ground_state": {"method": "r²SCAN+rVV10", "program": "dft", "energy_above_hull_meV_per_atom": 55, "magnetic_order": "none"}, "notes_on_the_results": {"notes": ["Miller's ratio is the powder's d over the cube of the mean linear susceptibility. The run bounds its own numerical error at 0.02 pm/V in an entry of d."]}, "run_times": {"this_property": ["r²SCAN DFPT Raman tensors and χ⁽²⁾ with their ground state (8 atoms, 4×4×4 k-mesh, 9×9×9 k-mesh for the density and further k-points of its own for the field's response): 3.5 min on 16 vCPUs (AMD EPYC)."]}}